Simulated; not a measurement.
{"formula": "HgCd5O6", "space_group": "C2/m", "property": "surface energy and work function", "of": {"face": "(1 1 -1)", "termination": "O, with 2 Cd at 0.64 Å beneath it as cut"}, "method": {"name": "r²SCAN on a slab", "program": "dft", "known_error": "In our r²SCAN tests, work functions were 0.2 eV too low on average and up to 0.7 (37 faces of 16 crystals), and five elements' mean surface energies within 21% of measurement; compounds' are untested."}, "notes": ["The surface stress is rough: in our test on one face of a metal, it went from 0.8 to 1.9 N/m with the mesh and the thickness.", "The cut parts a slightly buckled plane of atoms, and a face that ends in the whole plane can have very different values.", "The cut breaks 21.6 Cd–O (2.35 to 2.38 Å) and 5.4 Hg–O (2.45 Å) bonds per nm², for the two new faces together.", "The slab is bare and stoichiometric. A learned potential (PET-OMat) chose its cut and starting positions, from which r²SCAN relaxed it. A reconstruction may have been missed, and no other thickness was tried.", "The values leave out spin–orbit coupling."], "caution": "Some of these results are doubtful; see the notes after them.", "values": {"surface_energy_J_per_m2": 0.85, "work_function_eV": null, "tensile_surface_stress_averaged_over_directions_N_per_m": 0.4, "outer_atoms_move_out_from_slab_middle_A": {"O": -0.13}}, "structure": {"cell": {"a": 5.806, "b": 10.029, "c": 5.804, "beta": 109.77}, "sites": [["Hg", "2a", 0, 0, 0], ["Cd", "2d", 0, 0.5, 0.5], ["Cd", "4g", 0, 0.3333, 0], ["Cd", "4h", 0, 0.1654, 0.5], ["O", "4i", 0.2579, 0, 0.7418], ["O", "8j", 0.2459, 0.3292, 0.7474]], "relaxed_in": "r²SCAN", "starting_structure": "a calculated one from the Alexandria database", "slab": {"atoms": 36, "thickness_A": 12.9, "surface_cell": {"a": 5.79, "b": 6.68, "gamma": 73.2}}}, "ground_state": {"method": "r²SCAN", "program": "dft", "energy_above_hull_meV_per_atom": 39, "magnetic_order": "none"}, "notes_on_the_results": {"notes": ["The crystal has next to no gap, but the slab has one of 0.62 eV, and its Fermi level is taken at the middle of that. So its levels are unreliable, and aren't given as values.", "The remaining notes are on the crystal's structure and ground state.", "The ground state's bands, in r²SCAN, touch or overlap only slightly, and that functional can close a real gap."]}, "run_times": {"this_property": ["The learned potential PET-OMat, first guess at the structure, which DFT may not use (12 atoms): 20 s on 4 vCPUs (AMD EPYC).", "The learned potential PET-OMat, screening and relaxations of candidate slabs, 3 runs (at most 112 atoms): from 30 s (1 face) to 7.5 min (17 faces) on 16 vCPUs, summing to 9.2 min.", "r²SCAN relaxation in a fixed cell, 3 runs (cell with vacuum): from 71 s (60 atoms, 20 k-points, 5 steps) to 3.6 min (60 atoms, 24 k-points, 7 steps) on 16 vCPUs, summing to 6.8 min.", "r²SCAN single point (60 atoms, 54 k-points, cell with vacuum): 8 s on one H100 GPU.", "r²SCAN single point, 3 runs (12 atoms): from 2.9 min (1,512 k-points) to 4.6 min (1,344 k-points) on 4 vCPUs (Intel Xeon), summing to 11 min.", "r²SCAN single point, 2 runs (cell with vacuum): 88 s (60 atoms, 48 k-points) and 3.1 min (36 atoms, 90 k-points) on 16 vCPUs.", "r²SCAN single point with band energies, 3 runs (cell with vacuum): from 1.9 min (36 atoms, 90 k-points, bands at 29 k-points) to 2.2 min (60 atoms, 48 k-points, bands at 17 k-points) on 16 vCPUs (Intel Xeon), summing to 6.4 min.", "Together these used 8.0 vCPU-hours and 8 s of an H100.", "These runs were for 3 cuts of its faces together."]}}